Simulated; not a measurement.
{"formula": "KCr(SeO4)2", "space_group": "C2/m", "property": "magnetocrystalline anisotropy and orbital moments", "method": {"name": "r²SCAN with spin–orbit coupling, in the projected form, by second variation", "program": "dft", "known_error": "On insulators with first-row d³ or high-spin d⁵ ions in our tests, it missed the measured anisotropy by up to 0.35 meV per magnetic atom. On eight of those in the DFT code, second variation missed by up to 0.13 meV, which was half of that crystal's measured value, and gave the wrong sign for one with a tiny anisotropy. r²SCAN has no unique form for spins that can tilt. On 60 random magnets with small cells, in the DFT code but with older PAW data and coarser k-meshes, the spin–orbit part in its multicollinear form, which we trust less, differed from the projected form's by a median of 21%, and had the other sign for 6. In the projected form, second variation came within 10% of self-consistent runs for 56 of the 58 of those that had both."}, "notes": ["These values belong to the calculated collinear order, which may well not be the real one, and another order would have others.", "In the calculated order, spins are opposed in half of the Cr–Cr pairs at 4.93 Å and in all at 5.39 Å. The real crystal's pattern can be another.", "The anisotropy is for 0 K, and includes the dipolar energy. We haven't tested the orbital moments against measurements.", "The remaining notes are on the crystal's structure and ground state.", "r²SCAN can choose the wrong magnetic order, or give one to a crystal that really has none."], "caution": "Some of these results are doubtful; see the notes after them.", "values": {"anisotropy_constant_MJ_per_m3": 0.03, "anisotropy_energy_meV_per_magnetic_atom": 0.032, "easy_axis": "[−0.43 0.14 1]", "hard_axis": "[0.17 1 0.03]", "direction_is_clear_of_the_known_error": false, "orbital_moments_μB": {"spins along [−0.43 0.14 1]": {"Cr": -0.028}, "spins along [1 −0.41 0.57]": {"Cr": -0.027}}}, "structure": {"cell": {"a": 8.261, "b": 5.394, "c": 7.913, "beta": 95.54}, "sites": [["K", "2a", 0, 0, 0], ["Cr", "2c", 0, 0, 0.5], ["Se", "4i", 0.3751, 0, 0.6974], ["O", "4i", 0.2375, 0, 0.5319], ["O", "4i", 0.3109, 0, 0.8834], ["O", "8j", 0.0065, 0.2524, 0.318]], "relaxed_in": "r²SCAN", "starting_structure": "a calculated one, made by putting other elements into a structure from the Materials Project or the Crystallography Open Database and relaxing it with the learned potential PET-OMat"}, "ground_state": {"method": "r²SCAN", "program": "dft", "energy_above_hull_meV_per_atom": 0, "magnetic_order": "antiferromagnetic"}, "notes_on_the_results": {"notes": ["Spin–orbit coupling is added to the collinear state by second variation. In r²SCAN the spin moments within atomic spheres are Cr ±2.39 μB. Without spin–orbit coupling, and on a rough k-mesh, the gap is about 2.8 eV.", "The easiest direction comes out as [−0.43 0.14 1]. Spins along [1 −0.41 0.57] cost 0.0324 meV per magnetic atom more, and along [0.17 1 0.03], the hardest, 0.0677. The barrier between the first two is K = 0.0296 MJ/m³. K is less than semilocal functionals usually miss by in an insulator, so which direction is easier isn't settled. The order has less symmetry than the crystal, and this is for the domain whose spins are reversed by the shortest step along [110] and kept by that along [1 −1 0].", "In meV per magnetic atom, the energy along [1 −0.41 0.57] less that along [−0.43 0.14 1] is made of +0.0344 from spin–orbit coupling in second variation and −0.0020 from the dipolar fields between the atoms (without a sample's shape). Half the change in each element's spin–orbit energy is K −0.0001, Cr +0.0232, Se +0.0078, O +0.0038. That splits what two elements cause together equally between them, and would add up to the first part if second order were exact.", "Orbital moments are means over a site's atoms, projected on orthogonalised (Löwdin) atomic orbitals, in second variation, and positive where parallel to the atom's spin.", "The dipolar part is summed over the spin density of the run without spin–orbit coupling. It leaves out each atom's field on itself, taking an atom to be all the points that lie nearest to it. With touching spheres as the atoms, it would be −0.0019 meV per magnetic atom, in place of −0.0020.", "In its projected form, r²SCAN sees the spin density only along the direction that is being tested, so a tilt of the spins away from that direction has no exchange field.", "The finest k-mesh has 256 points, with a smearing of 0.05 eV. The directions are compared by their free energies at that smearing. The PAW data and the cutoff, of 594 eV, are the defaults of the DFT code.", "The remaining notes are on the crystal's structure and ground state.", "Without a U, the gap in r²SCAN of a compound with moments on an open d shell can be several times too narrow."]}, "run_times": {"this_property": ["r²SCAN single point (24 atoms, 32 k-points, spin-polarised): 31 s on 8 vCPUs (Intel Xeon).", "NumPy and SciPy, dipolar sum over the spin density: 15 s on 8 vCPUs (Intel Xeon).", "r²SCAN single point with force-theorem magnetic anisotropy, continued from the converged state, 2 runs (24 atoms, 32 k-points, spin-polarised): 1.8 min and 7.3 min (256-point k-mesh for the non-self-consistent bands) on 8 vCPUs (Intel Xeon).", "Together these used 79 vCPU-minutes."]}}